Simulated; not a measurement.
{"step": "Ta(CH3)3* → Ta(CH3)2* + CH3*", "face": "Al₃Ta(110)", "about": "Part of a network of reactions for the thermal atomic layer deposition of Al3Ta on itself. The slab was cut from the crystal at rev-vdW-DF2's lattice (a = 3.846, c = 8.550 Å), and is 8.1 Å thick, with its lowest 57% of atoms held and Al outermost. In rev-vdW-DF2 it had the lowest surface energy of 23 endings of 9 low-index faces that aren't polar, each in its smallest cell, at chemical potentials midway between those of the film's equilibria with its two neighbouring solids. In rev-vdW-DF2's tests of this slab with Cl, CO and an adatom, a finer k-mesh than the energies' moved an energy of adsorption by up to 0.01 eV (0.7%), a wider cell (where the site was the same) by 0.01 eV (0.6%), and more held layers by 0.04 eV (2.3%), where the percentages are of those energies' mean size.", "method": "Plane-wave PAW DFT in our DFT code. rev-vdW-DF2 made the structures and vibrations, from starts that learned potentials proposed, and r²SCAN+rVV10, optB88-vdW and RPBE are single points on those structures. optB88-vdW is close kin to rev-vdW-DF2, so their agreement shows little, and RPBE has no dispersion, so it binds large fragments too weakly. A star marks what is adsorbed. Each fragment is alone in its cell on a clean face, where a film that grows is crowded and rough. Energies are electronic, with no zero-point energy unless they say so. The slab is Al66Ta18, with its lowest 48 atoms held, in a cell of 1.40 nm² by 25 Å, with a dipole correction. Its k-mesh is 2×2 shifted for structures and 3×3 for energies, which are extrapolated from a Gaussian smearing of 0.2 eV. Each energy had a search for lower electronic states. rev-vdW-DF2's also tested for a magnet, and the other methods have spin only where it found one. Wavenumbers are with the slab held still, so by the reduced mass the stretch of a bond to one of its atoms is too low, by up to about half where that atom is much the lighter. Reactants and products are each at their lowest found, and apart, from runs that aren't among those timed here. Atoms count as bonded within 1.22 times the sum of their covalent radii plus 0.1 Å, and hollows of different stacking aren't told apart.", "search": "The learned potential PET-MAD began 18 scans and 40 guesses with the bonds half made, and refined the lowest, which it also tried at 24 other places. Another learned potential climbed from 32 copies of the lowest tops. DFT tried 2 of the lowest paths, and a lower one may exist. Moves between sites and conformers are taken to be faster than the step. One calculator jumped between all these structures, which is the likely cause of any warning on its trajectory's energy.", "known_errors": ["Against 15 barriers of small molecules on Ru, Rh, Ir and NiAl, derived from measurements (three are those of functionals that match molecular beams, one of them RPBE), the mean absolute error was 0.41 eV (46% of the mean size) in rev-vdW-DF2, 0.50 (55%) in r²SCAN+rVV10, 0.35 (39%) in optB88-vdW and 0.16 (18%) in RPBE. On average rev-vdW-DF2 put the 7 from the gas 0.56 eV (77%) too low, the 5 splittings on the surface 0.29 eV (31%) too low and the 3 recombinations 0.28 eV (22%) too high. In rev-vdW-DF2, 29 differences between them of over 0.2 eV (0.87 on average) were 58% off, and 86% had the right sign. So rev-vdW-DF2 missed our pass mark (0.2 eV and 25%, with differences under 50% off and 85% right in sign). RPBE met it. Trends between faces are barely tested. No measured case had a halogen, a precursor or a large ligand, or was on Mo or a silicide.", "In all 26 whole reactions that were checked against tabulated enthalpies (of metal halides, carbonyls and RuO₄), all four methods put the way from the gaseous precursor to the film too far uphill, by a mean 1.6 to 1.9 eV a molecule (47% to 57% of the mean size). Their spread doesn't show this error, and how it's shared among the steps is unknown.", "A random 162 steps were searched again on PET-MAD alone, about three times as hard and from another seed. In rev-vdW-DF2 its top was over 0.1 eV lower (about 14% of a typical barrier) in 24, and that much higher in 11. Only 10 of the lower ones were converged saddles that lead to the products, and those were at most 0.5 eV lower.", "As a test of the program alone, VASP made r²SCAN+rVV10 single points on the same structures for 1099 steps of smaller fragments without spin. Its barriers differed from our DFT code's by a mean 0.004 eV (0.6% of their mean size), and by at most 0.03."], "outcome": "The top is a saddle that was converged on DFT's forces, with a negative curvature along its mode. DFT relaxations from its two sides gave the structures before and after it. Those could stop at 0.05 eV/Å, so either may be a shelf and no true minimum.", "top_above_the_reactants_eV": {"rev-vdW-DF2": 0.65, "r²SCAN+rVV10": 0.65, "optB88-vdW": 0.59, "RPBE": 0.5, "range": "0.15 eV, 25% of their mean size (0.06 eV without RPBE)"}, "reaction_energy_eV": {"rev-vdW-DF2": 0.12, "r²SCAN+rVV10": 0.26, "optB88-vdW": 0.04, "RPBE": -0.15, "range": "0.41 eV, 288% of their mean size (0.22 eV without RPBE)", "signs": "differ, but only by RPBE's"}, "rates": {"about": "By transition-state theory, at kT/h over the highest in free energy of the top and the two sides, with no tunnelling, diffusion or count of equivalent paths. Where two fragments meet, a constant is per site, and is to be multiplied by both coverages. The adsorbate's atoms vibrate harmonically on a rigid slab, with imaginary modes and those under 50 cm⁻¹ raised to that, which understates the entropy of what is loosely bound.", "°C": [200, 300, 400], "forward": {"rev-vdW-DF2_zero_point_change_to_the_top_eV": -0.05, "rev-vdW-DF2_prefactor_over_the_top_at_300_°C_per_s": "1.9e+13", "log10_rate_constant_per_s": {"rev-vdW-DF2": [6.8, 8.0, 8.8], "r²SCAN+rVV10": [6.7, 7.9, 8.8], "optB88-vdW": [7.4, 8.5, 9.2], "RPBE": [8.4, 9.3, 10.0], "range": [1.7, 1.4, 1.2], "range_without_RPBE": [0.7, 0.6, 0.4]}}, "backward": {"rev-vdW-DF2_zero_point_change_to_the_top_eV": -0.01, "rev-vdW-DF2_prefactor_over_the_top_at_300_°C_per_s": "4.1e+11", "log10_rate_constant_per_s": {"rev-vdW-DF2": [6.1, 7.0, 7.7], "r²SCAN+rVV10": [7.5, 8.2, 8.7], "optB88-vdW": [5.8, 6.8, 7.5], "RPBE": [4.8, 6.0, 6.8], "range": [2.7, 2.2, 1.9], "range_without_RPBE": [1.7, 1.4, 1.2]}}}, "in_rev-vdW-DF2": {"apart": {"Ta(CH3)3*": "Ta to 4 Al and 1 Ta; C to 1 Al (×2)", "Ta(CH3)2*": "Ta to 4 Al and 1 Ta", "CH3*": "C to 1 Al"}, "along_the_path": {"before": {"eV_against_the_top_on_the_structures_mesh": -0.51, "parting_Ta1–C6_Å": 2.44, "bonded": "Ta to 4 Al and 1 Ta; C to 1 Al"}, "top": {"eV_against_the_top_on_the_structures_mesh": 0.0, "parting_Ta1–C6_Å": 4.11, "bonded": "Ta to 5 Al and 1 Ta; C to 2 Al"}, "after": {"eV_against_the_top_on_the_structures_mesh": -0.52, "parting_Ta1–C6_Å": 4.98, "bonded": "Ta to 4 Al and 1 Ta; C to 1 Al"}}, "at_the_top": {"bonds_to_the_slab_Å": {"Ta1–Al(s)": [2.64, 2.72, 3.09, 3.31, 3.37], "Ta1–Ta(s)": [2.85], "C6–Al(s)": [2.1, 2.46]}, "own_bonds_Å": {"Ta1–C2": 2.15, "Ta1–C10": 2.15}, "bader_charge_e": -1.15, "bader_charges_e": {"Ta1": 0.65, "C2": -0.49, "C6": -0.78, "C10": -0.48}, "work_function_eV": {"clean": 4.01, "with_it": 3.95}, "d_band_centre_of_the_bonded_atoms_when_clean_eV": 0.47, "largest_move_of_a_slab_atom_Å": 0.2, "wavenumbers_cm-1": "25 54 84 99 109 116 127 144 180 232 246 272 341 380 391 455 468 514 534 579 625 1116 1130 1196 1335 1349 1353 1374 1383 1392 2804 2827 2858 2888 2913 2921 2994 3021 3057", "structure_Å": "Ta1 0.00 0.00 1.42; C2 1.50 -0.36 2.92; H3 2.54 -0.65 2.68; H4 1.54 0.52 3.60; H5 1.04 -1.20 3.48; C6 3.42 2.20 1.95; H7 4.44 2.65 2.06; H8 2.82 2.95 2.50; H9 3.43 1.26 2.50; C10 -1.75 0.09 2.66; H11 -1.49 0.94 3.33; H12 -1.68 -0.84 3.28; H13 -2.80 0.21 2.36; Ta(s) 0.87 0.09 -1.29; Al(s) -1.84 0.09 -1.07; Al(s) 2.20 -2.03 0.01; Al(s) -0.51 2.33 0.11; Al(s) -0.55 -2.21 0.08; Al(s) 2.27 2.18 0.19; Al(s) 4.92 2.25 0.00"}}, "doubts": ["Some of these results are doubtful; see the notes after them."], "notes_on_the_results": {"doubts": ["On a rigid slab the saddle has no imaginary mode, so its lowest one is left out of the rates."]}, "run_times": ["a search for a fragment's poses with the learned potential PET-MAD (97 atoms): 730 s on 16 vCPUs (AMD EPYC).", "a search for a step's saddles with the learned potential PET-MAD (97 atoms): 1,547 s on 16 vCPUs (AMD EPYC).", "rev-vdW-DF2 search for a saddle and its ends in our DFT code, with the learned potential PET-MAD choosing the steps (97 atoms): 1,279 s on 16 vCPUs (AMD EPYC).", "rev-vdW-DF2 relaxation of a slab in our DFT code (84 atoms): 35 s on 16 vCPUs (AMD EPYC).", "rev-vdW-DF2 single point on a slab in our DFT code, with a search for lower electronic states, 3 runs (84 to 97 atoms): 18 to 240 s each on 16 vCPUs (AMD EPYC).", "r²SCAN+rVV10 single point on a slab in our DFT code, with a search for lower electronic states, 2 runs (84 to 97 atoms): 126 to 138 s each on 16 vCPUs (AMD EPYC).", "optB88-vdW single point on a slab in our DFT code, with a search for lower electronic states, 2 runs (84 to 97 atoms): 29 to 122 s each on 16 vCPUs (AMD EPYC, Intel Xeon).", "RPBE single point on a slab in our DFT code, with a search for lower electronic states, 2 runs (84 to 97 atoms): 28 to 48 s each on 16 vCPUs (AMD EPYC).", "searches for saddles and their ends with a learned potential, and not DFT (97 atoms): 42 s on one shared H100.", "rev-vdW-DF2 force constants of an adsorbate by finite differences in our DFT code, 3 runs (97 atoms): 513 to 811 s each on 16 vCPUs (AMD EPYC, Intel Xeon)."]}